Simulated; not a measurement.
{"formula": "RbAuI6", "space_group": "P-1", "property": "Mössbauer parameters", "of": {"nucleus": "197Au"}, "method": {"name": "r²SCAN+rVV10", "program": "dft", "known_error": "Those of linear gold(I) were 11 to 38% too small, and those of square-planar gold(III) up to 1.9 mm/s off, most of all where the measured one is near zero."}, "notes": ["Spin–orbit coupling is left out, which can move the gradients at and beside Au and I. In our tests it moved some heavy elements' by next to nothing, and Bi's in Bi₂Se₃ by over half."], "caution": "The crystal's structure or ground state is in some doubt; see the notes after the results.", "values": {"sites": {"Au": {"isomer_shift_mm_per_s": null, "quadrupole_splitting_mm_per_s": 1.46, "Vzz_1e21_V_per_m2": 13.1, "asymmetry": 0.56, "Vzz_axis": "at 90° to its shortest bond (to I)"}}}, "structure": {"cell": {"a": 6.009, "b": 7.524, "c": 7.687, "alpha": 98.57, "beta": 97.78, "gamma": 104.6}, "sites": [["Rb", "1a", 0, 0, 0], ["Au", "1f", 0.5, 0, 0.5], ["I", "2i", 0.2137, 0.5696, 0.1209], ["I", "2i", 0.2662, 0.2367, 0.6149], ["I", "2i", 0.3861, 0.8011, 0.7479]], "relaxed_in": "r²SCAN+rVV10", "starting_structure": "a guess, made by putting other elements into another crystal's structure, and relaxing or resizing it with learned potentials"}, "ground_state": {"method": "r²SCAN+rVV10", "program": "dft", "energy_above_hull_meV_per_atom": 6, "magnetic_order": "none"}, "notes_on_the_results": {"notes": ["The parameters are for atoms at rest. Velocities are for the γ ray of 77.3 keV. The splitting has the sign of eQVzz, for the ground level's tabulated quadrupole moment Q of +547 mb (Stone, IAEA, INDC(NDS)-0833, 2021).", "At Au the isomer shift comes out as +0.97 mm/s.", "By Löwdin's projections in the DFT code, Au's d orbitals hold 9.52 electrons, and dxy + dx²−y² − (dxz + dyz)/2 − dz² is −0.37, with z along the axis of Vzz. These counts move charge from anions to cations, so they compare only between sites with like neighbours, and to about 0.03 electron. A positive imbalance makes Vzz more positive, but uneven p orbitals, which aren't counted, often outweigh it.", "The isomer shift is against a source in Pt, from the density at the nucleus by a straight line that is fitted to the measured shifts of 12 sites. It misses those by nearly a fifth of their range, so the shift isn't given as a value.", "The remaining notes are on the crystal's structure and ground state.", "The crystal's relaxation moved far from the starting structure.", "Learned potentials relaxed some other structures of this formula and put them higher, and DFT didn't calculate them, so one may still be lower.", "In our tests on compounds of Rh, Ir, Pd, Pt or Au with oxygen or a halogen, so narrow a gap in r²SCAN+rVV10 was typically 45 to 65% narrower than HSE06's, which may itself be too wide."]}, "run_times": {"this_property": ["r²SCAN+rVV10 single point with electric field gradients (8 atoms, 120 k-points): 52 s on 4 vCPUs (Intel Xeon).", "r²SCAN+rVV10 single point (8 atoms, 120 k-points): 19 s on 16 vCPUs (Intel Xeon).", "Together these used 8.5 vCPU-minutes."]}}